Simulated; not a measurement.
{"formula": "NaCaOF", "space_group": "P4/mmm", "property": "relaxed structure and formation energy", "method": {"name": "r²SCAN", "program": "dft", "known_error": "On oxides and halides in our tests, it missed measured formation enthalpies by 0.07 eV per atom and volumes by 1% on average. Its competing phases and elements may have used any of our builds. Put on one zero, their energies agreed within 0.13 meV per atom in nine of ten, but about one magnetic run in fifty ended in another state."}, "notes": ["A learned potential took the relaxation's first steps, and DFT finished it. No distortion of lower symmetry was looked for, except any that an order of spins or orbitals brings, so the crystal may be unstable against one.", "The hull is built from a list of measured and predicted phases of these elements, in the same method. Most of those were relaxed by a learned potential and then loosely by DFT, which in a few left the potential's cell as it was.", "The formation energy is relative to bcc Na, fcc Ca, O₂ molecules and F₂ molecules.", "Our list of phases has no other structure of this formula, so none was compared.", "The gap in r²SCAN is typically 20 to 30% too narrow, by our tests."], "structure": {"cell": {"a": 3.321, "c": 4.766}, "sites": [["Na", "1a", 0, 0, 0], ["Ca", "1d", 0.5, 0.5, 0.5], ["O", "1b", 0, 0, 0.5], ["F", "1c", 0.5, 0.5, 0]], "relaxed_in": "r²SCAN", "before_relaxation": {"source": "a calculated one from the Alexandria database", "space_group": "P4/mmm", "cell": {"a": 3.358, "c": 4.845}, "sites": [["Na", "1a", 0, 0, 0], ["Ca", "1d", 0.5, 0.5, 0.5], ["O", "1b", 0, 0, 0.5], ["F", "1c", 0.5, 0.5, 0]]}}, "values": {"formation_energy_eV_per_atom": -3.028, "energy_above_hull_meV_per_atom": 57, "cohesive_energy_eV_per_atom": 4.75, "band_gap_eV": 4.19, "gap_is_direct": true, "least_direct_gap_eV": 4.19, "density_g_per_cm3": 3.1, "volume_Å3_per_atom": 13.14, "magnetic_order": "none", "dimensions_of_bonding": 3, "is_polar": false, "nearest_neighbours_Å": {"Ca–O": 2.35, "Na–F": 2.35}, "neighbours": {"Na": "4 F at 2.35 Å and 2 O at 2.38 Å [NaF₄O₂ octahedron]", "Ca": "4 O at 2.35 Å and 2 F at 2.38 Å [CaO₄F₂ octahedron]", "O": "4 Ca at 2.35 Å and 2 Na at 2.38 Å", "F": "4 Na at 2.35 Å and 2 Ca at 2.38 Å"}, "shortest_distances_of_other_pairs_Å": {"Na–Na": 3.32, "Ca–Ca": 3.32, "Na–Ca": 3.35}, "lowest_mixture_of_other_formulas": [{"formula": "CaO", "space_group": "Fm-3m", "share_of_atoms": 0.5, "formation_energy_eV_per_atom": -3.219, "structure_is_from": "the Materials Project"}, {"formula": "NaF", "space_group": "Fm-3m", "share_of_atoms": 0.5, "formation_energy_eV_per_atom": -2.951, "structure_is_from": "the Materials Project"}], "energy_above_that_mixture_meV_per_atom": 57}, "notes_on_the_results": {"notes": ["Through its 2 O and 4 F, Na shares edges with 4 Na and 8 Ca, and corners with 6 Na (Na–F/O–Na 180°). Through its 4 O and 2 F, Ca shares edges with 8 Na and 4 Ca, and corners with 6 Ca (Ca–O/F–Ca 180°).", "No moments survive from a start with parallel spins.", "The band gap is direct, at Γ."]}, "run_times": {"relaxation_and_ground_state": ["The learned potential PET-MAD, first guess at the structure, which DFT may not use (4 atoms): 9 s on 4 vCPUs (Intel Xeon).", "r²SCAN single point, 2 runs (4 atoms): 8 s (245 k-points, spin-polarised) and 9 s (720 k-points) on 4 vCPUs (Intel Xeon).", "r²SCAN relaxation (4 atoms, 245 k-points, 4 steps): 8 s on 4 vCPUs (Intel Xeon).", "r²SCAN single point with band energies, 2 runs (4 atoms, 245 k-points): 6 s (bands at 4 k-points) and 7 s (bands at 123 k-points) on 4 vCPUs (Intel Xeon).", "Together these used 3.1 vCPU-minutes."]}}